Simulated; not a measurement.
{"reaction": "[Ge(C₂H₄NO₂)(OH)₃(H₂O)] + C₂H₅NO₂ ⇌ [Ge(C₂H₄NO₂)₂(OH)₂] + 2 H₂O", "what": "Exchange of hydroxide, oxide or water for C₂H₅NO₂, to give Ge(IV) with 2 × glycinate, at a net charge of 0", "ligand": {"name": "glycinate", "as_a_neutral_molecule": "C₂H₅NO₂", "SMILES_without_its_movable_protons,_and_with_its_donors_numbered": "[NH2:1]CC([O-:2])=[O:3]"}, "about": "An equilibrium in water at 25 °C and infinite dilution, of the sort that decides what wet etches, cleans and polishes dissolve and keep in solution. A complex here has one central atom, and is given in its lowest form found, with whatever number of bound waters that has. Ions and ligands are crossed to fill series, so many of these species would really precipitate, polymerise or react further, or form too slowly to be seen, and none of that is considered.", "series": ["Exchange of hydroxide, oxide or water for C₂H₅NO₂, to give M(IV) with 2 × glycinate, at a net charge of 0", "Exchange of hydroxide, oxide or water for L, with a charge of 0, to give Ge(IV) with 2 × L, at a net charge of 0", "Exchange of hydroxide, oxide or water for C₂H₅NO₂, to give Ge(IV) with n × glycinate, at a net charge of 0", "Exchange of hydroxide, oxide or water for C₂H₅NO₂, to give Ge(IV) with 2 × glycinate, at a net charge of q"], "method": {"solvent": "There are two models of the water, both inside a continuum. The fuller one gives each solute 12 explicit outer waters, beyond any that are bound to its centre. The other has no outer waters. The continuum has no hydrogen bonds, and hydrates small or highly charged ions too weakly, so without outer waters a reaction that neutralises charge is often too favourable by many powers of ten.", "structures": "The learned potential OrbMol-v2, with a cheap continuum and corrections from DFT, searched the number of bound waters, the donors, the protons' places, the shape and the conformation. The lowest forms were then relaxed in B3LYP-D4 by PySCF, in C-PCM water with SMD's radii, with def2-SVP on H to F, def2-TZVP on heavier atoms (less the main groups' f functions), and diffuse functions on N, chalcogens and halogens. They were ranked by their free energy in ωB97M-V, the main method, less 8 kJ/mol for each bound water, which is our estimate of its gain from outer waters. The lowest was given outer waters, as were any close second and any likely form with one or two more bound waters, which may last only among outer ones. The lowest of those was then taken, by that method and the potential's vibrations, or by DFT's own where those were in doubt. It's used in every method. The model with no outer waters uses the form from which that cluster was begun, which needn't be its own lowest. Except under its clusters, a species is described below as it is with no outer waters.", "outer_waters": "The learned potential searched about 250 arrangements of the outer waters on that form, and B3LYP-D4 relaxed the whole of the likeliest cluster in which the solute keeps its protons and ligands. Its vibrations are from one-sided differences of DFT's forces, less the potential's estimate of their anharmonic error. A solute X has the chemical potential of X(H₂O)₁₂, less that of (H₂O)₁₂ at a twelfth of the liquid's concentration. One minimum so stands for the liquid's many arrangements. Bound waters may come off as it relaxes, which leaves more than 12 outer ones, and those further ones are subtracted at water's own chemical potential. The solute's conformation isn't searched again among the waters, so it may keep an inner hydrogen bond that they would really open. A free ligand, or an ion with only water's ligands, usually has the mean of two or three independent searches. Any CCSD(T) value with outer waters is ωB97M-V's, plus what CCSD(T) changes in the reaction without them, in which each proton is for this counted as H₃O⁺ less H₂O. There is none if a species has another form among the waters.", "free_energies": "All methods share the terms for nuclear motion: a rigid rotor with B3LYP-D4's unscaled harmonic vibrations, from differences of its forces, with Grimme's free-rotor entropy for modes under about 100 cm⁻¹. Small imaginary wavenumbers, which waters' nearly free turns often give, count as real. The terms include the spin's multiplicity and the symmetry number, which for a complex and its clusters is that of its donors on the nearest ideal polyhedron, halved if it's chiral and its ligand isn't. A linear complex has the whole molecule's, if that is larger. Other forms, conformers and orbital degeneracy aren't counted. Solutes are at 1 mol/L, and water is the pure liquid.", "energies": "Final energies are single points by PySCF, in the def2-TZVPD basis with density fitting, in SMD's continuum of water at 25 °C, with SMD18's radii for Br and I and at least 2 Å for each metal. Elements past Kr have def2's scalar-relativistic core potentials, and there is no other relativity, no spin–orbit coupling and no counterpoise correction. The second continuum is C-PCM, with 1.2 times the van der Waals radii (1.32 Å for H, and at least 2.4 Å for metals) and no surface tensions. The values in a vacuum are on the same structures. There most ions with two or more negative charges don't bind their last electrons, which only the basis holds in. CCSD(T) is a composite estimate of its basis limit in a vacuum, with ωB97M-V's solvation energy added: Hartree–Fock in quadruple zeta, MP2's correlation extrapolated from triple and quadruple zeta (both by PySCF), and Psi4's DLPNO-CCSD(T) less its local MP2 in triple zeta, with its normal cut-offs, but for a tight one on pairs and looser ones on triples. The bases are jun-cc-pV(n+d)Z for H, B to F and Al to Cl, cc-pwCVnZ for the d block, and aug-cc-pwCVnZ less its highest diffuse shell for the heavier p block, with core potentials from Cu on. The d block's outer cores and the heavier p block's d shells are correlated, and other cores are frozen. On 14 small reactions of ours, the local approximation was 0.014 eV (0.6% of their mean size) from canonical CCSD(T) on average, and at most 0.04 eV (3%), and bound every complex a little too weakly.", "water": "With outer waters, a water molecule's chemical potential is the step from (H₂O)₁₂ to (H₂O)₁₃, by the means of about 16 searches of each. Without them, it's that of one molecule in the continuum, at 55.34 mol/L.", "properties": "Charges, spins and Wiberg's bond orders are of ωB97M-V's orbitals in SMD, in intrinsic atomic orbitals that are built on the free atoms' Hartree–Fock orbitals. The frontier levels are that calculation's too, where the lowest empty one is often a diffuse state, and the dipole is about the centre of mass.", "tests": "Of 464 species that were searched again with twice the starts, 13 came out over 14 kJ/mol lower with outer waters, which is 2.5 powers of ten in a constant, and 13 as much higher. The largest fall was 25 kJ/mol. Of 925 searches of outer waters on ions that had several, 1 ended over 25 kJ/mol above their middle one, or the lower of two. Such a stray is left out, but wouldn't be noticed in a complex with a ligand, which nearly always has only one. In 189 reactions with no outer waters, ωB97M-V/def2-QZVPPD was 2.9 kJ/mol from the main method on average (4.2% of their free energies' mean size). In 189 reactions with no outer waters, ωB97M-V by Psi4 was 0.9 kJ/mol from the main method on average (1.3% of their free energies' mean size).", "runs": "The runs below include those on rival forms, whose warnings needn't apply to the forms that are used."}, "results": [{"model": "with 12 outer waters", "equation": "[Ge(C₂H₄NO₂)(OH)₃(H₂O)] + C₂H₅NO₂ ⇌ [Ge(C₂H₄NO₂)₂(OH)₂] + 2 H₂O", "known_error": "We found too few measured constants of this sort to check it. As a rough guide, this is the check of our binding constants. Against 553 binding constants that were measured, or follow from measured constants, ωB97M-V's values with 12 outer waters were 2.5 powers of ten off on average (50% of their mean size), with a mean error of +1.8.", "scatter": "Independent searches of one solute's outer waters scatter by about 6 kJ/mol, which here is a standard deviation of about 1.5 in the value.", "log₁₀ K of exchange": {"ωB97M-V": 3.2, "PBE0-D3(BJ)": 3.7, "r²SCAN-D4": 2.2, "CCSD(T)": 3.6}, "agreement": "The 4 methods agree in sign, and span 1.5, or 47% of ωB97M-V's value. They share the structures and the model of the water, whose errors aren't in that spread."}, {"model": "with no outer waters", "equation": "[Ge(C₂H₄NO₂)(OH)₃(H₂O)] + C₂H₅NO₂ ⇌ [Ge(C₂H₄NO₂)₂(OH)₂] + 2 H₂O", "known_error": "We found too few measured constants of this sort to check it. As a rough guide, this is the check of our binding constants. Against 553 binding constants that were measured, or follow from measured constants, ωB97M-V's values with no outer waters were 9.3 powers of ten off on average (185% of their mean size), with a mean error of +9.3.", "log₁₀ K of exchange": {"ωB97M-V": 8.0, "PBE0-D3(BJ)": 8.3, "r²SCAN-D4": 7.2, "LC-ωPBE-D3(BJ)": 9.1, "CCSD(T)": 8.3}, "agreement": "The 5 methods agree in sign, and span 1.9, or 24% of ωB97M-V's value. They share the structures and the model of the water, whose errors aren't in that spread.", "in_another_continuum": {"ωB97M-V in C-PCM": 10.4}}], "free_energy's_parts_kJ_per_mol": {"ωB97M-V energy in a vacuum": -184.5, "ωB97M-V SMD solvation": 144.3, "B3LYP-D4 nuclear motion, with spin and symmetry": -5.4, "total with no outer waters": -45.5, "ωB97M-V change to the model with outer waters": 27.0, "total with 12 outer waters": -18.5}, "species": [{"species": "[Ge(C₂H₄NO₂)(OH)₃(H₂O)]", "spin": "singlet", "coordination_number": 6, "shape": "distorted octahedral", "opposite_each_other": ["H₂O and OH", "OH and amine N of C₂H₄NO₂", "OH and carboxyl O of C₂H₄NO₂"], "bonds_to_the_centre": [{"donor": "carboxyl O of C₂H₄NO₂", "B3LYP-D4_lengths_Å": [1.954], "ωB97M-V_bond_orders": [0.47]}, {"donor": "amine N of C₂H₄NO₂", "B3LYP-D4_lengths_Å": [2.058], "ωB97M-V_bond_orders": [0.45]}, {"donor": "OH", "B3LYP-D4_lengths_Å": [1.824, 1.826, 1.835], "ωB97M-V_bond_orders": [0.67, 0.69, 0.66]}, {"donor": "H₂O", "B3LYP-D4_lengths_Å": [2.28], "ωB97M-V_bond_orders": [0.23]}], "ωB97M-V_charges_e": {"Ge": 1.67, "C₂H₄NO₂": -0.31, "H₂O": 0.17, "OH, on average": -0.51}, "most_positive_proton": {"on": "O", "ωB97M-V_charge_e": 0.434, "B3LYP-D4_bond_length_Å": 0.972}, "ωB97M-V_levels_eV": {"highest filled": -10.419, "lowest empty": 0.59}, "ωB97M-V_dipole_D": 12.46, "ωB97M-V_SMD_solvation_energy_kJ_per_mol": -177.2, "CCSD_T1_diagnostic": 0.0141, "B3LYP-D4_zero_point_energy_kJ_per_mol": 359.1, "symmetry_number": 0.5, "searched": {"relaxations by the learned potential": 704, "constitutions ranked by DFT": 49, "forms that DFT began to relax": 21}, "other_forms": [{"form": "[Ge(C₂H₄NO₂)(OH)₃]", "spin": "singlet", "shape": "trigonal bipyramidal", "donors": {"amine N of C₂H₄NO₂": 1, "carboxyl O of C₂H₄NO₂": 1, "OH": 3}, "free_energy_above_it_with_no_outer_waters_kJ_per_mol": {"ωB97M-V": -12.3, "PBE0-D3(BJ)": -17.4, "r²SCAN-D4": -11.0, "LC-ωPBE-D3(BJ)": -17.7}}, {"form": "[Ge(C₂H₅NO₂)(OH)₄]", "spin": "singlet", "shape": "trigonal bipyramidal", "donors": {"carboxyl O of C₂H₅NO₂": 1, "OH": 4}, "the_ligands'_movable_protons_are_on": {"amine N": 1}, "free_energy_above_it_with_no_outer_waters_kJ_per_mol": {"ωB97M-V": 3.7, "PBE0-D3(BJ)": 1.4, "r²SCAN-D4": 1.0, "LC-ωPBE-D3(BJ)": 3.9}}], "forms_compared_with_outer_waters": {"about": "Each is from its own search, and as DFT left it. Their free energies are by ωB97M-V and the learned potential's vibrations, and are unsure by about 10 kJ/mol. ", "forms": [{"form": "[Ge(C₂H₄NO₂)(OH)₃(H₂O)]", "spin": "singlet", "shape": "octahedral", "donors": {"amine N of C₂H₄NO₂": 1, "carboxyl O of C₂H₄NO₂": 1, "H₂O": 1, "OH": 3}, "free_energy_kJ_per_mol": 0}, {"form": "[Ge(C₂H₄NO₂)(OH)₃]", "spin": "singlet", "shape": "trigonal bipyramidal", "donors": {"amine N of C₂H₄NO₂": 1, "carboxyl O of C₂H₄NO₂": 1, "OH": 3}, "free_energy_kJ_per_mol": 13}]}, "its_clusters_with_outer_waters": [{"hydrogen_bonds_given_to_the_outer_waters": 5, "hydrogen_bonds_taken_from_them": 7, "ωB97M-V_charge_on_them_e": -0.15, "B3LYP-D4_bonds_to_the_centre_Å": {"carboxyl O of C₂H₄NO₂": [1.942], "amine N of C₂H₄NO₂": [2.051], "OH": [1.856, 1.859, 1.861], "H₂O": [2.046]}, "ωB97M-V_chemical_potential_less_that_with_no_outer_waters_kJ_per_mol": -16.1}]}, {"species": "C₂H₅NO₂", "spin": "singlet", "the_ligands'_movable_protons_are_on": {"amine N": 1}, "most_positive_proton": {"on": "N", "ωB97M-V_charge_e": 0.39, "B3LYP-D4_bond_length_Å": 1.029}, "ωB97M-V_most_negative_donor's_charge_e": -0.76, "ωB97M-V_levels_eV": {"highest filled": -9.966, "lowest empty": 1.012}, "ωB97M-V_dipole_D": 15.44, "ωB97M-V_SMD_solvation_energy_kJ_per_mol": -195.6, "CCSD_T1_diagnostic": 0.016, "B3LYP-D4_zero_point_energy_kJ_per_mol": 213.5, "symmetry_number": 1, "searched": {"relaxations by the learned potential": 264, "constitutions ranked by DFT": 4, "forms that DFT began to relax": 11}, "its_clusters_with_outer_waters": [{"hydrogen_bonds_given_to_the_outer_waters": 3, "hydrogen_bonds_taken_from_them": 3, "ωB97M-V_charge_on_them_e": -0.06, "ωB97M-V_chemical_potential_less_that_with_no_outer_waters_kJ_per_mol": -8.4}, {"hydrogen_bonds_given_to_the_outer_waters": 2, "hydrogen_bonds_taken_from_them": 3, "ωB97M-V_charge_on_them_e": -0.11, "ωB97M-V_chemical_potential_less_that_with_no_outer_waters_kJ_per_mol": -5.4}, {"hydrogen_bonds_given_to_the_outer_waters": 3, "hydrogen_bonds_taken_from_them": 5, "ωB97M-V_charge_on_them_e": -0.12, "ωB97M-V_chemical_potential_less_that_with_no_outer_waters_kJ_per_mol": -6.4}]}, {"species": "[Ge(C₂H₄NO₂)₂(OH)₂]", "spin": "singlet", "coordination_number": 6, "shape": "octahedral", "opposite_each_other": ["OH and carboxyl O of C₂H₄NO₂", "OH and carboxyl O of C₂H₄NO₂", "amine N of C₂H₄NO₂ and amine N of C₂H₄NO₂"], "bonds_to_the_centre": [{"donor": "carboxyl O of C₂H₄NO₂", "B3LYP-D4_lengths_Å": [1.969, 1.983], "ωB97M-V_bond_orders": [0.45, 0.44]}, {"donor": "amine N of C₂H₄NO₂", "B3LYP-D4_lengths_Å": [2.037, 2.037], "ωB97M-V_bond_orders": [0.46, 0.47]}, {"donor": "OH", "B3LYP-D4_lengths_Å": [1.829, 1.833], "ωB97M-V_bond_orders": [0.67, 0.67]}], "ωB97M-V_charges_e": {"Ge": 1.64, "C₂H₄NO₂, on average": -0.31, "OH, on average": -0.51}, "most_positive_proton": {"on": "O", "ωB97M-V_charge_e": 0.399, "B3LYP-D4_bond_length_Å": 0.969}, "ωB97M-V_levels_eV": {"highest filled": -10.419, "lowest empty": 0.74}, "ωB97M-V_dipole_D": 8.98, "ωB97M-V_SMD_solvation_energy_kJ_per_mol": -166.9, "CCSD_T1_diagnostic": 0.0148, "B3LYP-D4_zero_point_energy_kJ_per_mol": 447.8, "symmetry_number": 1.0, "searched": {"relaxations by the learned potential": 264, "constitutions ranked by DFT": 27, "forms that DFT began to relax": 9}, "B3LYP-D4_harmonic_wavenumbers_cm⁻¹": "40 78 84 91 136 167 186 234 241 246 257 262 288 296 299 318 364 470 492 537 543 584 597 604 619 702 704 744 750 897 923 927 933 954 960 1067 1068 1153 1157 1167 1170 1315 1320 1340 1342 1366 1368 1423 1427 1568 1573 1688 1701 3098 3098 3162 3163 3468 3469 3534 3534 3797 3800", "B3LYP-D4_atoms_Å": "Ge 0.000 0.000 0.000; N -1.570 -1.279 0.223; C -1.345 -2.198 1.358; C -0.241 -1.667 2.265; O 0.438 -0.664 1.801; O -0.022 -2.193 3.354; H -1.720 -1.795 -0.649; H -2.409 -0.710 0.375; H -2.262 -2.339 1.945; H -1.022 -3.177 0.979; N 1.887 0.767 0.021; C 2.897 -0.297 -0.151; C 2.254 -1.567 -0.698; O 0.958 -1.586 -0.706; O 2.953 -2.504 -1.079; H 2.034 1.279 0.895; H 1.948 1.455 -0.736; H 3.343 -0.543 0.823; H 3.700 0.023 -0.828; O -0.776 1.452 0.797; O -0.451 0.528 -1.696; H -1.114 2.059 0.121; H -0.144 -0.111 -2.356", "its_clusters_with_outer_waters": [{"hydrogen_bonds_given_to_the_outer_waters": 5, "hydrogen_bonds_taken_from_them": 6, "ωB97M-V_charge_on_them_e": -0.1, "B3LYP-D4_bonds_to_the_centre_Å": {"carboxyl O of C₂H₄NO₂": [1.97, 1.972], "amine N of C₂H₄NO₂": [2.018, 2.023], "OH": [1.841, 1.845]}, "ωB97M-V_chemical_potential_less_that_with_no_outer_waters_kJ_per_mol": -14.0}], "the_first_cluster's_B3LYP-D4_atoms_Å": "Ge 0.000 0.000 0.000; N -1.596 -1.096 0.584; C -1.338 -1.763 1.875; C -0.150 -1.126 2.581; O 0.564 -0.329 1.861; O 0.102 -1.381 3.761; H -1.799 -1.806 -0.138; H -2.414 -0.474 0.692; H -2.220 -1.712 2.527; H -1.095 -2.822 1.705; N 1.898 0.650 -0.219; C 2.839 -0.474 -0.399; C 2.095 -1.794 -0.547; O 0.816 -1.744 -0.415; O 2.707 -2.845 -0.769; H 2.156 1.203 0.628; H 1.929 1.281 -1.027; H 3.499 -0.556 0.476; H 3.467 -0.323 -1.287; O -0.608 1.670 0.496; O -0.527 0.192 -1.754; H -1.487 1.894 0.109; H -0.445 -0.638 -2.285; O -3.112 2.444 -0.422; H -3.112 2.096 -1.352; H -3.254 3.400 -0.484; O -1.360 1.961 3.072; H -1.635 2.884 3.175; H -1.017 1.893 2.141; O 0.948 2.291 -2.862; H 0.373 1.546 -2.576; H 0.839 2.953 -2.149; O -1.608 -3.487 -1.164; H -0.809 -4.021 -0.923; H -2.324 -4.127 -1.289; O -2.806 1.188 -2.777; H -2.554 1.747 -3.527; H -1.951 0.825 -2.422; O -0.538 -2.097 -3.270; H -1.005 -2.655 -2.601; H -1.174 -1.981 -3.992; O 2.724 1.998 2.166; H 2.603 2.961 1.996; H 2.143 1.791 2.932; O -3.646 0.732 1.700; H -2.971 1.066 2.324; H -3.602 1.373 0.958; O 1.035 1.378 4.379; H 0.969 0.404 4.345; H 0.176 1.661 3.986; O 2.367 4.652 1.418; H 1.696 4.459 0.717; H 1.901 5.198 2.069; O 0.580 3.885 -0.518; H -0.141 4.522 -0.639; H 0.155 3.087 -0.106; O 0.717 -4.835 -0.555; H 0.924 -5.571 -1.150; H 1.454 -4.190 -0.675"}], "run_times": ["a search by a learned potential (OrbMol-v2, with a cheap continuum), with single points by B3LYP-D4 in C-PCM water in PySCF, 5 runs (3 to 22 atoms): 18 to 368 s each on 8 vCPUs (AMD EPYC, Intel Xeon).", "relaxation of the likeliest forms by B3LYP-D4 in C-PCM water, in PySCF, 4 runs (19 to 26 atoms): 247 to 805 s each on 8 vCPUs (AMD EPYC, Intel Xeon).", "a search by a learned potential (OrbMol-v2, with a cheap continuum), with single points and forces by B3LYP-D4 in C-PCM water in PySCF, 2 runs (22 atoms): 379 to 578 s each on 8 vCPUs (AMD EPYC).", "relaxation of the likeliest forms by B3LYP-D4 in C-PCM water, in PySCF, 3 runs (3 to 10 atoms): 17 to 198 s each on 4 vCPUs (AMD EPYC).", "vibrations by B3LYP-D4 in C-PCM water, in PySCF, 2 runs (3 to 10 atoms): 5 to 87 s each on 4 vCPUs (AMD EPYC).", "def2-TZVPD single points in PySCF, in four functionals in SMD water, and in ωB97M-V also in C-PCM and a vacuum, 9 runs (3 to 23 atoms): 11 to 1,254 s each on 4 vCPUs (AMD EPYC, Intel Xeon).", "vibrations by B3LYP-D4 in C-PCM water, in PySCF, 4 runs (16 to 23 atoms): 205 to 668 s each on 16 vCPUs (AMD EPYC).", "a search of outer waters by a learned potential (OrbMol-v2, with a cheap continuum), 6 runs (46 to 59 atoms): 730 to 1,715 s each on 32 vCPUs (AMD EPYC).", "relaxation with outer waters by B3LYP-D4 in C-PCM water, in PySCF, 6 runs (46 to 59 atoms): 357 to 1,493 s each on 16 vCPUs (AMD EPYC, Intel Xeon).", "def2-TZVPD single points in PySCF, in three functionals in SMD water, 4 runs (46 to 52 atoms): 569 to 1,000 s each on 16 vCPUs (AMD EPYC).", "def2-TZVPD single points in PySCF, in three functionals in SMD water, 2 runs (55 to 59 atoms): 858 to 999 s each on 32 vCPUs (AMD EPYC, Intel Xeon).", "vibrations with outer waters by B3LYP-D4 in C-PCM water, in PySCF, 8 runs (46 to 59 atoms): 1,447 to 3,129 s each on 32 vCPUs (AMD EPYC, Intel Xeon).", "a search by a learned potential (OrbMol-v2, with a cheap continuum), with single points and forces by B3LYP-D4 in C-PCM water in PySCF (29 atoms): 781 s on 16 vCPUs (AMD EPYC).", "def2-TZVPD single points in PySCF, in four functionals in SMD water, and in ωB97M-V also in C-PCM and a vacuum (26 atoms): 670 s on 8 vCPUs (AMD EPYC)."]}